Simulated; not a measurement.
{"formula": "CaV2O6", "space_group": "C2/m", "property": "electric field gradients and quadrupole couplings", "method": {"name": "r²SCAN", "program": "dft", "known_error": "In our tests on 74 crystals, 83 quadrupole couplings of various elements lay typically 10% from the measured ones, and within 25% four times in five, though small ones can be far off."}, "notes": ["The gradients are for atoms at rest. Vzz is the tensor's principal value of largest size. A coupling is the size of eQVzz/h, for the isotope's tabulated quadrupole moment Q (Stone, IAEA, INDC(NDS)-0833, 2021). A site's number counts its element's sites in the structure's order.", "The remaining notes are on the crystal's structure and ground state.", "In our tests on thirteen oxides of pentavalent V, the gap in r²SCAN was from 13% narrower than the measured one to 30% wider, and more often wider."], "caution": "Some of these results are doubtful; see the notes after them.", "structure": {"cell": {"a": 10.114, "b": 3.636, "c": 7.132, "beta": 103.49}, "sites": [["Ca", "2a", 0, 0, 0], ["V", "4i", 0.2363, 0, 0.6712], ["O", "4i", 0.0903, 0, 0.7284], ["O", "4i", 0.246, 0, 0.3964], ["O", "4i", 0.3601, 0, 0.8739]], "relaxed_in": "r²SCAN", "starting_structure": "a calculated one from the Materials Project"}, "values": {"sites": {"Ca": {"Vzz_1e21_V_per_m2": 2.05, "asymmetry": 0.16, "isotope": "43Ca", "quadrupole_coupling_size_MHz": 2.02, "highest_NQR_line_MHz": 0.432}, "V": {"Vzz_1e21_V_per_m2": 2.76, "asymmetry": 0.28, "Vzz_axis": "along b", "isotope": "51V", "quadrupole_coupling_size_MHz": 3.47, "highest_NQR_line_MHz": 0.738}, "O1": {"Vzz_1e21_V_per_m2": -3.18, "asymmetry": 0.64, "isotope": "17O", "quadrupole_coupling_size_MHz": 1.97, "highest_NQR_line_MHz": 0.554}, "O2": {"Vzz_1e21_V_per_m2": -4.97, "asymmetry": 0.82, "isotope": "17O", "quadrupole_coupling_size_MHz": 3.07, "highest_NQR_line_MHz": 0.838}, "O3": {"Vzz_1e21_V_per_m2": -3.4, "asymmetry": 0.24, "isotope": "17O", "quadrupole_coupling_size_MHz": 2.1, "highest_NQR_line_MHz": 0.624}}}, "ground_state": {"method": "r²SCAN", "program": "dft", "energy_above_hull_meV_per_atom": 0, "magnetic_order": "none"}, "notes_on_the_results": {"notes": ["By Löwdin's projections, V's d orbitals hold 3.22 electrons, and dxy + dx²−y² − (dxz + dyz)/2 − dz² is +0.21, with z along the axis of Vzz. These counts move charge from anions to cations, so they compare only between sites with like neighbours, and to about 0.03 electron. A positive imbalance makes Vzz more positive, but uneven p orbitals, which aren't counted, often outweigh it.", "Where the asymmetry is near 1, Vzz's sign and axis say little.", "The remaining notes are on the crystal's structure and ground state.", "Only estimates put some other structures of this formula higher, so one may still be lower. They rest partly on a stored DFT result in the DFT code's r²SCAN, and partly on a structure that a learned potential relaxed, and DFT didn't."]}, "run_times": {"this_property": ["r²SCAN single point with electric field gradients (9 atoms, 300 k-points): 25 s on 4 vCPUs (Intel Xeon).", "r²SCAN single point (9 atoms, 300 k-points): 19 s on 4 vCPUs (Intel Xeon).", "Together these used 2.9 vCPU-minutes."]}}